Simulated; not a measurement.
{"formula": "CH4ON2", "space_group": "P-42_1m", "property": "orbital make-up of the electronic states", "method": {"name": "r²SCAN+rVV10, with Löwdin's projections of the states", "program": "our DFT code", "known_error": "In our tests on 61 crystals, our DFT code and VASP agreed within 0.05 eV on a centre and 1 point on a share nine times in ten, but another choice of orbitals often changes a share by 10 to 60% of itself, and typically moves a centre by 0.1 eV, or by 0.3 for an early metal's d and 0.7 for a metal's p."}, "notes": ["Our DFT code projects the states on free atoms' orbitals, made orthogonal by Löwdin's method, and our own script averages over energy, so counts and shares are approximate.", "A shell's centre is the mean energy of the middle 80% of its filled states, over all its element's atoms, and its marks are the means around their 10% and 90% points. Its count includes its share of the bonds, so a formally empty shell has one too.", "What a shell has below the lowest energy that is counted, as in the 2s bands of N, O and F, is left out, so its count can be short.", "Energies are from the valence-band top, and states are counted down to −12 eV. A shell may have gaps between its marks, so its centre is a mean and needn't be a level. Weight in a distant band can pull a mark far out, and the centre too.", "The shares of the highest filled and the lowest empty state are means over any states that are degenerate with them. Those within 0.3 eV can differ, since a flatter band nearby can outweigh that state.", "The remaining notes are on the crystal's structure and ground state.", "In a crystal of molecules, the gap in r²SCAN+rVV10 was typically 35 to 45% narrower than by G₀W₀ in our tests."], "caution": "Some of these results are doubtful; see the notes after them.", "values": {"filled_shells": {"C 2p": {"electrons_per_atom": 1.7, "centre_eV": -5.84, "lower_mark_eV": -8.3, "upper_mark_eV": -4.5}, "H 1s": {"electrons_per_atom": 0.5, "centre_eV": -7.42, "lower_mark_eV": -9.8, "upper_mark_eV": -4.9}, "O 2p": {"electrons_per_atom": 4.8, "centre_eV": -2.49, "lower_mark_eV": -6.7, "upper_mark_eV": -0.7}, "N 2p": {"electrons_per_atom": 4.2, "centre_eV": -4.79, "lower_mark_eV": -9.1, "upper_mark_eV": -0.3}}, "shares_within_0.3_eV_of_the_valence_band_top_percent": {"N 2p": 95, "O 2p": 4, "the rest": 1}, "shares_within_0.3_eV_of_the_conduction_band_bottom_percent": {"H 1s": 45, "C 2p": 4, "N 2p": 3, "O 2p": 1, "the rest": 47}, "shares_of_the_highest_filled_state_percent": {"N 2p": 99, "the rest": 1}, "shares_of_the_lowest_empty_state_percent": {"H 1s": 49, "N 2p": 2, "C 2p": 1, "the rest": 48}}, "structure": {"cell": {"a": 5.465, "c": 4.654}, "sites": [["C", "2c", 0, 0.5, 0.1782], ["H", "4e", 0.1471, 0.6471, 0.5449], ["H", "4e", 0.2629, 0.7629, 0.2211], ["O", "2c", 0, 0.5, 0.9065], ["N", "4e", 0.1485, 0.6485, 0.3275]], "relaxed_in": "r²SCAN+rVV10", "starting_structure": "a measured one from the Crystallography Open Database"}, "ground_state": {"method": "r²SCAN+rVV10", "program": "our DFT code", "energy_above_hull_meV_per_atom": 2, "magnetic_order": "none"}, "notes_on_the_results": {"notes": ["The rest of the states lies in shells that aren't named, such as most elements' outer s, or in no orbital, as between the atoms. At the conduction-band bottom it is so large that the named shells are a poor description.", "The remaining notes are on the crystal's structure and ground state.", "Learned potentials relaxed some other structures of this formula and put them higher, and DFT didn't calculate them, so one may still be lower."]}, "run_times": {"this_property": ["Our DFT code, r²SCAN+rVV10 single point with density of states (16 atoms, 150 k-points, 1,200-point k-mesh for the density of states): 13 s on 16 vCPUs (AMD EPYC)."]}}